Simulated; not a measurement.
{"series": "Loss of X from Co(C2H4)2X as a radical, in the gas", "what_changes": "the ligand X", "about": "These values are gathered from the members' own records, and the series may have further members that aren't given here. A pair of members is compared in the methods that have both. The methods disagree on it if two put it in opposite orders, each by more than any stated margin, and it's otherwise too close to tell if one is within that margin. Signs are counted likewise. A percentage is null where the mean size is within the margin. Agreement between methods doesn't show that they're right.", "quantities": [{"quantity": "the reaction's enthalpy at 298 K, in kJ/mol", "methods_and_checks": ["Single points, in Gaussian bases, on PBE0-D3(BJ) structures, with shared vibrational and spin–orbit terms. CCSD(T) is in a triple-zeta basis, with MP2's correction to quadruple zeta. A member may never have been made. The check that follows covers only the members that are marked as within it. On 30 measured transition metals' bond enthalpies (nearly all to F, Cl or methyl, and none of them to Zr or Hf), ωB97M-V is off by a mean of 18 kJ/mol (4.8%), and passes the marks that were set beforehand."], "members": [{"member": "CoCp(C2H4)2 (X = Cp)", "note": "ωB97M-V's reaction energy is 73 kJ/mol below CCSD(T)'s 368 (both electronic), so the main value is unsure. In ωB97M-V, Co(C2H4)2 is a mixture of spins (⟨S²⟩ is 0.91, against 0.75 for a pure doublet), and its energy isn't corrected for that. CCSD(T) is unsure for CoCp(C2H4)2, whose T1 diagnostic is 0.042. The DFT code warned of Co(C2H4)2 in CCSD(T) (failed full ci check), so that method's value is less sure. Its own record has more doubts.", "ωB97M-V": 272.9, "PBE0-D3(BJ)": 265.1, "r²SCAN-D4": 293.8, "ωB97M(2)": 410.3, "CCSD(T)": 345.7}, {"member": "Co(MeCp)(C2H4)2 (X = MeCp, methylcyclopentadienyl)", "note": "ωB97M-V's reaction energy is 77 kJ/mol below CCSD(T)'s 366 (both electronic), so the main value is unsure. In ωB97M-V, Co(C2H4)2 is a mixture of spins (⟨S²⟩ is 0.91, against 0.75 for a pure doublet), and its energy isn't corrected for that. CCSD(T) is unsure for Co(MeCp)(C2H4)2, whose T1 diagnostic is 0.041. The DFT code warned of Co(C2H4)2 in CCSD(T) (failed full ci check), so that method's value is less sure. Its own record has more doubts.", "ωB97M-V": 267.6, "PBE0-D3(BJ)": 258.2, "r²SCAN-D4": 287.3, "ωB97M(2)": 409.8, "CCSD(T)": 345.0}, {"member": "Co(acac)(C2H4)2 (X = acac, acetylacetonato)", "note": "The reaction energy by ωB97M(2) lies 48 kJ/mol outside the range of ωB97M-V, PBE0-D3(BJ) and r²SCAN-D4. Either side may be wrong, as where one determinant describes a species badly. The methods disagree on the spin of Co(acac)(C2H4)2: the singlet is lower in ωB97M(2). Every value is for the triplet. In ωB97M-V, Co(C2H4)2 is a mixture of spins (⟨S²⟩ is 0.91, against 0.75 for a pure doublet), and its energy isn't corrected for that. The DFT code warned of Co(C2H4)2 in CCSD(T) (failed full ci check), so that method's value is less sure.", "ωB97M-V": 340.6, "PBE0-D3(BJ)": 335.0, "r²SCAN-D4": 330.5, "ωB97M(2)": 282.9, "CCSD(T)": 336.4}], "agreement": {"margin": 4.0, "all methods": {"on_each_member's_sign": {"agree": 3, "disagree": 0}, "on_each_pair's_order": {"agree": 0, "disagree": 2, "too_close_to_tell": 1}}, "PBE0-D3(BJ) against ωB97M-V": {"on_each_member's_sign": {"agree": 3, "disagree": 0}, "on_each_pair's_order": {"agree": 3, "disagree": 0}, "mean_difference": -7.6, "mean_absolute_difference_as_percent_of_the_mean_size": 2.6, "mean_absolute_difference_in_changes_between_members_as_percent_of_their_mean_size": 5.2}, "r²SCAN-D4 against ωB97M-V": {"on_each_member's_sign": {"agree": 3, "disagree": 0}, "on_each_pair's_order": {"agree": 3, "disagree": 0}, "mean_difference": 10.2, "mean_absolute_difference_as_percent_of_the_mean_size": 5.8, "mean_absolute_difference_in_changes_between_members_as_percent_of_their_mean_size": 42.5}, "ωB97M(2) against ωB97M-V": {"on_each_member's_sign": {"agree": 3, "disagree": 0}, "on_each_pair's_order": {"agree": 0, "disagree": 2, "too_close_to_tell": 1}, "mean_difference": 74.0, "mean_absolute_difference_as_percent_of_the_mean_size": 38.3, "mean_absolute_difference_in_changes_between_members_as_percent_of_their_mean_size": 273.8}, "CCSD(T) against ωB97M-V": {"on_each_member's_sign": {"agree": 3, "disagree": 0}, "on_each_pair's_order": {"agree": 0, "disagree": 2, "too_close_to_tell": 1}, "mean_difference": 48.7, "mean_absolute_difference_as_percent_of_the_mean_size": 17.5, "mean_absolute_difference_in_changes_between_members_as_percent_of_their_mean_size": 111.8}}}]}